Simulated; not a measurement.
{"formula": "Mn5Ru", "space_group": "Cmmm", "property": "plasma frequency and Fermi velocity", "method": {"name": "r²SCAN", "program": "The DFT code and BoltzTraP2 26.3.1", "known_error": "In our tests on 28 metals, its plasma frequencies missed the measured ones by 13% in the median and were mostly too high, most of all in the magnets Fe and FeSn, at 1.7 and 2.6 times the measured."}, "notes": ["BoltzTraP2 interpolated the bands from 216 irreducible k-points. The sums over the Fermi surface are at 300 K, without spin–orbit coupling. The plasma frequency is Drude's, unscreened. All electrons are taken to have one mean free path λ, which isn't calculated. Correlations that make electrons heavier are left out.", "These are the figures of the magnetic order that is given, and can change much with that order.", "The remaining notes are on the crystal's structure and ground state.", "r²SCAN can give a metal moments that are too large, or that the real one lacks, and can choose the wrong order.", "r²SCAN's large moments on Mn made several metals' volumes over 5% too large in our tests."], "caution": "The crystal's structure or ground state is in some doubt; see the notes after the results.", "structure": {"cell": {"a": 4.106, "b": 10.138, "c": 4.086}, "sites": [["Mn", "2a", 0, 0, 0], ["Mn", "4i", 0, 0.3333, 0], ["Mn", "4j", 0, 0.1671, 0.5], ["Ru", "2c", 0.5, 0, 0.5]], "relaxed_in": "r²SCAN", "starting_structure": "a calculated one from the Alexandria database"}, "values": {"plasma_frequency_eV": 2.81, "rms_fermi_velocity_1e5_m_per_s": 2.81, "resistivity_times_mean_free_path_1e-16_ohm_m2": 18.9, "lowest_plasma_frequency_eV": 1.89, "highest_plasma_frequency_eV": 3.27, "resistivity_times_mean_free_path_along_best_axis_1e-16_ohm_m2": 14.1, "resistivity_times_mean_free_path_along_worst_axis_1e-16_ohm_m2": 36.2}, "ground_state": {"method": "r²SCAN", "program": "dft", "energy_above_hull_meV_per_atom": 9, "magnetic_order": "antiferromagnetic"}, "notes_on_the_results": {"notes": ["The plasma frequency is 3.27 eV along c, 3.07 along a and 1.89 along b, with a root mean square of 2.81. On their own k-mesh, these sums have 0.54 states per eV and atom at the Fermi level.", "The resistivity times λ is 14.1 × 10⁻¹⁶ Ω m² along c, 16.7 along a and 36.2 along b, with a harmonic mean of 18.9.", "The remaining notes are on the crystal's structure and ground state.", "The crystal's relaxation moved far from the starting structure."]}, "run_times": {"this_property": ["r²SCAN single point with band energies, 3 runs (12 atoms, 504 k-points, spin-polarised): from 19 s (bands at 98 k-points) to 37 s (bands at 320 k-points) on 16 vCPUs (AMD EPYC), summing to 82 s.", "BoltzTraP2, band interpolation and Boltzmann transport, 2 runs (12 atoms): 5 s (16 bands, 98 irreducible k-points) and 5 s (18 bands, 216 irreducible k-points) on 4 vCPUs (AMD EPYC).", "Together these used 23 vCPU-minutes."]}}